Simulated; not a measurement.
{"formula": "KZn2(BO3)Cl2", "space_group": "R32", "property": "effective masses", "method": {"name": "r²SCAN without spin–orbit coupling or phonons, as the bare bands' conductivity masses, averaged over each edge's carriers at 300 K", "program": "The DFT code and BoltzTraP2 26.3.1", "known_error": "In our tests against HSE06 with spin–orbit coupling, r²SCAN's mean masses were 8% off for the electrons of 12 semiconductors and 13% off for the holes of nine, which were mostly too light."}, "notes": ["A carrier's mass is the harmonic mean over directions.", "The distance to the next band is the least at one k-point, among the states within 0.1 eV of the edge.", "Values are capped at 50 mₑ. A heavier mass is only rough, and the interpolation's noise can make it far too light.", "Coordinates of k are in the reciprocal axes of the conventional cell.", "The remaining notes are on the crystal's structure and ground state.", "The gap in r²SCAN is typically 20 to 30% too narrow, by our tests."], "values": {"electron_mass_mₑ": 0.51, "electron_masses_by_direction_mₑ": {"in the ab plane": 0.51, "along c": 0.53}, "electron_density_of_states_mass_mₑ": 0.51, "effective_density_of_conduction_states_at_300_K_per_cm3": 9e+18, "conduction_bottom_at": "Γ", "distance_to_the_next_conduction_band_eV": 2.5, "hole_mass_mₑ": 2.2, "hole_masses_by_direction_mₑ": {"in the ab plane": 1.5, "along c": "over 50"}, "hole_density_of_states_mass_mₑ": 5.8, "effective_density_of_valence_states_at_300_K_per_cm3": 3.5e+20, "valence_top_at": "near k = (0.33, 0.33, 0.5)", "distance_to_the_next_valence_band_eV": 0.4}, "structure": {"cell": {"a": 4.948, "c": 26.383}, "sites": [["K", "3a", 0, 0, 0], ["Zn", "6c", 0, 0, 0.1944], ["B", "3b", 0, 0, 0.5], ["O", "9e", 0.2774, 0, 0.5], ["Cl", "6c", 0, 0, 0.2798]], "relaxed_in": "r²SCAN", "starting_structure": "a calculated one from the Materials Project"}, "ground_state": {"method": "r²SCAN", "program": "dft", "energy_above_hull_meV_per_atom": 0, "magnetic_order": "none"}, "notes_on_the_results": {"notes": ["Holes, whose edge lies at a point near k = (0.33, 0.33, 0.5): 1.46 mₑ in the ab plane and 510 along c, with a harmonic mean of 2.19. Their density-of-states mass, with all bands and valleys, is 5.80 mₑ. At the edge's own wavevector, the next band lies 0.60 eV lower. Among the states within 0.1 eV of the edge, that vertical distance falls to about 0.40 eV."]}, "run_times": {"this_property": ["r²SCAN single point with band energies, 2 runs (9 atoms, 50 k-points): 8 s (bands at 1 k-point) and 14 s (bands at 42 k-points) on 4 vCPUs (AMD EPYC).", "r²SCAN single point with band energies, 4 runs (9 atoms, 50 k-points): from 8 s to 13 s (both of those: bands at 320 k-points) on 16 vCPUs (AMD EPYC), summing to 42 s.", "BoltzTraP2, band interpolation and Boltzmann transport (9 atoms, 3 bands, 409 irreducible k-points): 4 s on 4 vCPUs (Intel Xeon).", "Together these used 13 vCPU-minutes."]}}